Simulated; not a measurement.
{"formula": "PbMnIrO6", "space_group": "P-31c", "property": "refractive index and optical absorption", "method": {"name": "r²SCAN+U by independent particles, moved to HSE06's gap, without excitons, local fields, phonons or spin–orbit coupling", "program": "dft", "known_error": "In our test on PbTe, whose gap spin–orbit coupling nearly closes, this method falsely made it a solar cell of 28% efficiency."}, "notes": ["Spin–orbit coupling, which is left out, may change the gap and this spectrum.", "The onsets share the error of HSE06's gap. In our tests on 44 magnetic insulators of 3d metals, HSE06 missed the measured gap, mostly an edge of absorption, by 0.7 eV on average, and was usually too wide.", "The remaining notes are on the crystal's structure and ground state.", "With spin–orbit coupling a gap in r²SCAN+U is usually too narrow, so it needn't be nearer the real one than the gap without.", "The magnetic orders were compared without spin–orbit coupling, which is strong on Ir, and can change which is lowest.", "r²SCAN+U can choose the wrong magnetic order, or give one to a crystal that really has none."], "caution": "Some of these results are doubtful; see the notes after them.", "structure": {"cell": {"a": 5.102, "c": 10.427}, "sites": [["Pb", "2b", 0, 0, 0], ["Mn", "2c", "1/3", "2/3", 0.25], ["Ir", "2d", "2/3", "1/3", 0.25], ["O", "12i", 0.0047, 0.3801, 0.1492]], "relaxed_in": "r²SCAN+U (U = 1.7 eV on Mn)", "starting_structure": "a calculated one from the Alexandria database"}, "values": {"refractive_index_at_long_wavelengths": 3.22, "electronic_permittivity": 10.4, "refractive_index_at_589_nm": 2.34, "refractive_index_at_589_nm_by_polarisation": {"across c": 2.8, "along c": 1.41}, "birefringence_at_long_wavelengths": 0.079, "birefringence_at_589_nm": 1.39, "abbe_number": null, "onset_of_direct_absorption_at_1_per_μm_eV": 1.03, "onset_above_band_gap_eV": 0.38, "onset_of_direct_absorption_at_10_per_μm_eV": 1.35, "direct_absorption_at_589_nm_per_μm": 23, "efficiency_of_an_ideal_solar_cell_0.5_μm_thick_by_direct_absorption_percent": 17.0}, "ground_state": {"method": "r²SCAN+U", "program": "dft", "energy_above_hull_meV_per_atom": 31, "magnetic_order": "antiferromagnetic"}, "notes_on_the_results": {"notes": ["Spin–orbit coupling takes much of r²SCAN+U's gap, so this spectrum, which lacks it, may be far from the real one.", "Every transition is moved up by 0.55 eV, which makes the least direct gap 0.73 eV, as in HSE06. The band gap in HSE06 is 0.65 eV, and without phonons nothing is absorbed between the two.", "The transition across r²SCAN+U's least direct gap, at Γ, is forbidden or nearly so: its Kane energy 2|p|²/m is under 0.01 eV. The first transition at that point whose mean Kane energy is 1 eV or more lies 2.18 eV higher.", "Direct absorption that is under 1 per μm, but can still matter in a thick piece, begins at the least direct gap of 0.73 eV.", "The polarisations' onsets lie close together: their spread, from where one reaches 1 per μm to where all do, is 0.03 eV.", "Up to 8 eV, the mean ε₂, smoothed by 0.1 eV, has peaks of 16 at 1.8 eV, 8.7 at 2.7 eV, 6.5 at 3.7 eV and 7.2 at 7.5 eV.", "Light of 589 nm lies above the direct gap, so the index there is the real part of a complex one, which we haven't tested and which can change fast with the wavelength. The mean index doesn't rise from 656 nm to 486, where it is 3.64 and 2.97, so it has no Abbe number.", "The mean indices, the absorption, its onsets and the efficiency are from n and k averaged over the three principal polarisations, whose permittivities are the eigenvalues of the complex tensor. The electronic permittivity is the mean of those eigenvalues in the static limit, and so needn't be the mean index squared. At 589 nm the three polarisations have indices of 1.41, 2.80 and 2.80, and coefficients 4πk/λ of 41, 14 and 14 per μm. Where the polarisations differ much, a real film or powder can be far from their mean, depending on its grains' size and orientation. Strong transitions at lower photon energies push at least one polarisation's ε₁ near or below zero there. Local fields and those transitions' lifetimes would move and weaken that resonance, so the values at this wavelength are only rough.", "Sunlight (AM1.5G) offers 61.1 mA/cm² above the band gap of 0.65 eV, of which a film 500 nm thick on a mirror, with no reflection at its front, absorbs 49.4 by direct transitions. With only the radiative loss of a perfect absorber with that gap, a film's efficiency would be 17.0%. That is as uncertain as the absorption near the edge.", "The shift exceeds the gap that it corrects, so the strength of the absorption near the edge is uncertain. Where that absorption is strong, the index is uncertain too, even at long wavelengths. In a magnet one shift for all transitions is crude, and those within an ion's own shell, which colour many such crystals, are missing. With Pb, spin–orbit coupling could lower the edge by anything from almost nothing to about 1.2 eV, and no value from this spectrum is corrected for that. If p, d or f levels of Pb and Ir form a band edge, spin–orbit coupling mixes them, which can brighten a weak or forbidden transition, though not one that parity forbids.", "HSE06 can hold up moments and open a false gap in a compound of a 4d or 5d metal that is really a metal, as many ruthenates and molybdates are.", "The remaining notes are on the crystal's structure and ground state.", "The crystal has moments on Ir, which has no U, and in our tests on such compounds so narrow a gap in r²SCAN+U was typically a seventh of HSE06's."]}, "run_times": {"this_property": ["HSE06 single point with band energies, 3 runs (18 atoms, 32 k-points, spin-polarised): from 58 s (bands at 1 k-point) to 1.9 min (bands at 3 k-points) on 16 vCPUs (Intel Xeon), summing to 4.0 min.", "PBEsol+U single point, 6 runs (18 atoms, 12 k-points, spin-polarised): 9 to 23 s each on 4 vCPUs (Intel Xeon), summing to 97 s.", "PBEsol+U search for the lowest filling of the orbitals (18 atoms, 12 k-points, spin-polarised, light settings): 53 s on 4 vCPUs (Intel Xeon).", "r²SCAN+U single point with independent-particle optics (18 atoms, 256 k-points, 154 bands, k·p interpolation between the k-points, spin-polarised): 41 s on 16 vCPUs (AMD EPYC).", "r²SCAN+U single point with independent-particle optics (18 atoms, 256 k-points, 1 k-point for the optics, 41 empty bands, spin-polarised): 93 s on 16 vCPUs (Intel Xeon).", "Together these used 1.8 vCPU-hours."]}}